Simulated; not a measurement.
{"formula": "CaSe2", "space_group": "C2/c", "property": "refractive index and optical absorption", "method": {"name": "r²SCAN+rVV10 by independent particles, moved to HSE06's gap, without excitons, local fields, phonons or spin–orbit coupling", "program": "dft", "known_error": "In our tests on 54 crystals with direct gaps over 1.2 eV, it missed the refractive index measured below the gap by 3% on average, while Abbe numbers were about a quarter too high, and absorption near the edge was often only half the measured."}, "notes": ["Local fields, which are strong in a molecule or a molecular ion, would lower the index most along its bonds, and can halve the birefringence.", "The onsets share the error of HSE06's gap. In our tests on 150 semiconductors to which it gave 1 to 4 eV, HSE06 missed the measured gap by 0.3 eV on average, and was up to about 1 eV too narrow in ionic ones.", "Coordinates of k are in the reciprocal axes of the conventional cell."], "caution": "The crystal's structure or ground state is in some doubt; see the notes after the results.", "structure": {"cell": {"a": 9.398, "b": 4.515, "c": 8.365, "beta": 120.62}, "sites": [["Ca", "4e", 0, 0.1252, 0.25], ["Se", "8f", 0.1555, 0.3816, 0.0343]], "relaxed_in": "r²SCAN+rVV10", "starting_structure": "a calculated one from the Alexandria database"}, "values": {"refractive_index_at_long_wavelengths": 3.07, "electronic_permittivity": 10.1, "refractive_index_at_589_nm": 3.87, "refractive_index_at_589_nm_by_polarisation": {"perpendicular to the ab plane": 2.32, "along b": 3.28, "along a": 6.03}, "birefringence_at_long_wavelengths": 1.944, "birefringence_at_589_nm": 3.715, "abbe_number": null, "onset_of_direct_absorption_at_1_per_μm_eV": 1.53, "onset_above_band_gap_eV": 0.34, "onset_of_direct_absorption_at_10_per_μm_eV": 1.74, "direct_absorption_at_589_nm_per_μm": 42, "efficiency_of_an_ideal_solar_cell_0.5_μm_thick_by_direct_absorption_percent": 26.0}, "ground_state": {"method": "r²SCAN+rVV10", "program": "dft", "energy_above_hull_meV_per_atom": 97, "magnetic_order": "none"}, "notes_on_the_results": {"notes": ["Every transition is moved up by 0.56 eV, which makes the least direct gap 1.25 eV, as in HSE06. The band gap in HSE06 is 1.19 eV, and without phonons nothing is absorbed between the two.", "The transition across r²SCAN+rVV10's least direct gap, at the zone-boundary point k = (0.5, 0.5, −0.5), is weak: its Kane energy 2|p|²/m is 0.06 eV, as a mean over polarisations. The first transition at that point whose mean Kane energy is 1 eV or more lies 0.93 eV higher.", "Some polarisation reaches 1 per μm at 1.28 eV, and at 1.71 eV all of them do, a spread of 0.43 eV. The first polarisation lies at 24° from a and the last nearly perpendicular to the ab plane, 70° apart.", "Up to 8 eV, the mean ε₂, smoothed by 0.1 eV, has peaks of 20 at 2.1 eV, 6.9 at 4.3 eV and 9.0 at 5.9 eV.", "Light of 589 nm lies above the direct gap, so the index there is the real part of a complex one, which we haven't tested and which can change fast with the wavelength. The mean index doesn't rise from 656 nm to 486, where it is 4.03 and 1.90, so it has no Abbe number.", "The mean indices, the absorption, its onsets and the efficiency are from n and k averaged over the three principal polarisations, whose permittivities are the eigenvalues of the complex tensor. The electronic permittivity is the mean of those eigenvalues in the static limit, and so needn't be the mean index squared. At 589 nm the three polarisations have indices of 2.32, 3.28 and 6.03, and coefficients 4πk/λ of 2.0, 38 and 87 per μm. The onsets that are given for single polarisations are for linear ones, which needn't be these. Where the polarisations differ much, a real film or powder can be far from their mean, depending on its grains' size and orientation.", "Sunlight (AM1.5G) offers 40.4 mA/cm² above the band gap of 1.19 eV, of which a film 500 nm thick on a mirror, with no reflection at its front, absorbs 31.7 by direct transitions. With only the radiative loss of a perfect absorber with that gap, a film's efficiency would be 26.0%.", "The remaining notes are on the crystal's structure and ground state.", "At its size, the gap in r²SCAN+rVV10 is typically 20 to 40% too narrow, by our tests, and can be under half the real one."]}, "run_times": {"this_property": ["HSE06 single point with band energies (6 atoms, 96 k-points, bands at 3 k-points): 19 s on 16 vCPUs (AMD EPYC).", "r²SCAN+rVV10 single point with independent-particle optics (6 atoms, 240 k-points, 81 bands, k·p interpolation between the k-points): 49 s on 4 vCPUs (AMD EPYC).", "r²SCAN+rVV10 single point with independent-particle optics (6 atoms, 240 k-points, 1 k-point for the optics, 20 empty bands): 22 s on 4 vCPUs (AMD EPYC).", "Together these used 9.8 vCPU-minutes."]}}